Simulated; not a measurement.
{"material": "amorphous Ti₅₆Ta₃₇Lu₇ oxide", "nominal_atomic_percent": {"Lu": 2.22, "O": 68.25, "Ta": 11.75, "Ti": 17.78}, "how_its_cells_were_made": "The learned potential PET-MAD-S 1.6 cooled 6 melts of about 101 atoms (starting temperature 3500 to 4200 K) at 78 to 93 K/ps, with its pressure corrected to DFT's, to 45% of their starting temperature, and then to 300 K in a few ps. VASP, in r²SCAN+rVV10 without spin, then relaxed each glass's atoms and volume at 0 K. Springs kept the hot anions from pairing. So fast a quench leaves more disorder than a real glass has, and the composition may really crystallise or unmix.", "cell": "Number 4 of 6. One cell's values scatter about the glass's.", "atoms_in_the_cell": {"Lu": 3, "O": 68, "Ta": 11, "Ti": 18}, "structure": {"method": "A learned potential's quench, last relaxed in r²SCAN+rVV10 by our DFT code.", "cubic_cell_side_angstrom": 10.733, "positions_angstrom": {"Lu": [[1.28, 9.98, 6.87], [4.8, 6.65, 10.66], [0.4, 6.83, 5.49]], "O": [[3.12, 9.84, 7.95], [0.48, 5.17, 9.72], [7.73, 3.96, 8.12], [10.14, 10.59, 3.8], [5.25, 8.51, 6.34], [7.74, 9.09, 6.59], [8.52, 6.99, 4.9], [3.89, 2.08, 3.37], [6.99, 6.48, 10.36], [5.78, 6.65, 4.14], [3.82, 4.73, 2.96], [0.84, 1.83, 2.46], [0.28, 4.26, 1.59], [1.22, 0.86, 5.25], [6.35, 2.34, 3.09], [10.35, 7.82, 10.56], [6.27, 3.22, 9.91], [10.44, 2.67, 6.18], [6.0, 2.18, 6.74], [3.98, 5.8, 5.84], [3.77, 1.69, 9.05], [1.78, 6.58, 7.39], [10.61, 10.05, 1.36], [10.26, 5.49, 7.19], [8.05, 1.33, 8.08], [10.28, 5.15, 4.14], [5.68, 0.39, 4.95], [5.17, 8.83, 10.02], [6.71, 6.21, 6.68], [9.89, 10.55, 6.75], [5.85, 3.84, 4.91], [7.38, 8.94, 0.8], [2.67, 10.33, 0.18], [5.73, 4.87, 1.23], [8.6, 6.65, 1.49], [8.06, 1.23, 5.27], [1.82, 7.73, 9.68], [3.76, 8.44, 4.0], [4.91, 4.2, 7.84], [4.08, 7.26, 1.86], [7.12, 1.0, 10.57], [4.4, 7.05, 8.45], [2.04, 6.34, 4.26], [3.58, 5.01, 9.76], [8.64, 4.09, 0.04], [8.19, 3.97, 5.69], [1.63, 3.28, 4.45], [7.0, 9.07, 3.94], [9.89, 3.03, 8.85], [0.74, 10.24, 9.36], [7.91, 4.7, 2.88], [8.27, 9.47, 9.38], [2.35, 10.43, 3.14], [5.13, 10.2, 2.12], [8.99, 7.23, 8.69], [9.43, 2.5, 3.47], [2.24, 4.01, 7.47], [9.55, 1.89, 0.37], [0.01, 8.23, 7.35], [3.46, 1.99, 5.88], [8.01, 0.41, 2.31], [1.79, 8.45, 1.84], [1.45, 2.35, 10.37], [1.12, 8.84, 5.01], [4.04, 2.83, 0.79], [10.4, 7.63, 3.26], [6.01, 10.39, 8.22], [1.51, 1.29, 7.76]], "Ta": [[4.7, 8.98, 8.08], [9.78, 0.84, 2.02], [3.8, 6.46, 3.82], [8.01, 2.43, 9.65], [3.4, 5.63, 7.57], [1.72, 2.56, 6.44], [0.28, 6.86, 8.86], [0.05, 3.54, 10.58], [6.72, 7.73, 5.31], [6.45, 4.4, 6.71], [4.42, 3.27, 9.71]], "Ti": [[7.71, 3.27, 3.98], [6.68, 10.01, 10.26], [9.44, 3.93, 7.21], [7.51, 5.22, 0.93], [4.84, 3.46, 2.26], [8.45, 7.78, 10.56], [9.85, 0.93, 5.34], [5.01, 2.08, 4.97], [9.03, 9.0, 7.76], [0.25, 3.65, 3.32], [1.2, 9.07, 0.08], [0.7, 9.17, 3.26], [9.12, 6.36, 3.31], [6.47, 10.62, 3.24], [6.93, 0.68, 6.79], [2.18, 1.4, 3.66], [2.14, 0.74, 9.61], [3.62, 9.07, 2.36]]}}, "density": {"method": "The volume that VASP's r²SCAN+rVV10 gave after the learned potential's quench.", "known_error": "It was 4% from the measured density (root mean square) in 45 oxide glasses and dense films.", "g_per_cm3": 6.0}, "thermal_conductivity": {"method": "Calculated by the harmonic theory of Allen and Feldman, in r²SCAN+rVV10 without spin, by our plane-wave PAW DFT code. That relaxed the cell's atoms again at its volume, to 0.003 eV/Å, and found its force constants by perturbation theory, at 500 eV and Γ. They were interpolated to 4×4×4 wavevectors, with the long-ranged forces of the Born charges. A mode's diffusivity sums its couplings to the others by the heat flux, and we gave that sum's delta function a Gaussian's standard deviation of 1.2 meV, which is four spacings of the lower half of the modes. The modes have Bose–Einstein statistics, and the structure is frozen at every temperature. Anharmonicity, the long free paths of sound waves, any electrons' heat and a film's interfaces are left out.", "known_error": "It usually reads low, and it failed its check on films. For about 55 bulk oxide glasses at room temperature, it gave a median 0.8 of the measured value, and 0.65 to 1.1 for eight in ten. About a quarter of those were measured as diffusivities, which we multiplied by our own heat capacities. For 19 oxide and nitride films the median was 0.8 too, but that range was 0.5 to 1.6, and it predicted the changes between one laboratory's films no better than assuming none. In–Zn and In–Ga–Zn oxides read 0.45 to 0.75, and no oxide of Hf or Zr could be checked. Other temperatures are nearly unchecked, and the cold values can be much lower still, as Si₃N₄'s was at 100 K.", "at_300_k_w_per_m_k": 0.814, "along_x_y_and_z_at_300_k_w_per_m_k": [0.84, 0.831, 0.77], "by_temperature_w_per_m_k": {"100 K": 0.369, "150 K": 0.534, "200 K": 0.657, "250 K": 0.748, "300 K": 0.814, "400 K": 0.899, "500 K": 0.949, "600 K": 0.979}}, "dielectric_response": {"method": "Perturbation theory in r²SCAN+rVV10 by our DFT code, on a shifted 2×2×2 mesh, with the ions' part from the harmonic modes at Γ. One soft mode can dominate that part in a cell.", "known_error": "These weren't themselves checked against measurements. In 356 oxide cells both constants were a median 2% above those of a method in VASP, whose static constant erred by about 25% against measured oxides. That one was 1.6 to 1.8 times too high for five of nine films with much La or Zr, and only 0.4 to 0.6 of the four highest measured constants, those of Nb₂O₅, SrTa₂O₆, LaLuO₃ and a bismuth borate.", "electronic_dielectric_constant": 4.85, "static_dielectric_constant": 21.5, "mean_born_charges_e": {"Lu": 4.05, "O": -2.55, "Ta": 6.42, "Ti": 5.02}}, "run_times": ["r²SCAN+rVV10 relaxation, perturbation theory with a field and Allen–Feldman sums in our DFT code (100 atoms): 544 s on 16 vCPUs (AMD EPYC)."]}